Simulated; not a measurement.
{"formula": "LiBaB9O15", "space_group": "R-3c", "property": "a U for most anions' p and metals' d shells, and the gap", "method": {"name": "ACBN0, starting from the crystal as relaxed in r²SCAN", "program": "Octopus 16.4; Quantum ESPRESSO 7.5", "run_in": "PBEsol+U by ACBN0", "as_run": ["Octopus calculated a U, less its J, for each shell below, from its own orbitals and occupations by ACBN0, self-consistently in PBEsol, without spin or spin–orbit coupling and with no atom moved."], "by_quantity": ["band gap: PBEsol with ACBN0's U's"], "in_general": "ACBN0 gives most anions' p shells and most metals' filled or filling d shells a U, from their Hartree–Fock energy, self-consistently in PBEsol without spin–orbit coupling. Its orbitals aren't orthogonalised, which can change gaps by 1 eV. A magnet starts from its ground state's order, and its orbitals' states aren't searched. On 67 crystals, four magnetic, our tests missed measured gaps by 0.5 eV on average, and by up to 2.4. Octopus calculates the U's and the bands, and Quantum ESPRESSO checks the gap with the same U's. Our own scripts read the gaps from them."}, "notes": ["Octopus calculated a U, less its J, for each shell below, from its own orbitals and occupations by ACBN0, self-consistently in PBEsol, without spin or spin–orbit coupling and with no atom moved.", "The band edges were sought on the k-mesh, and at the ground state's own edges and nearest valleys."], "structure": {"cell": {"a": 11.019, "c": 17.066}, "sites": [["Li", "6a", 0, 0, 0.25], ["Ba", "6b", 0, 0, 0], ["B", "18e", 0.4309, 0, 0.25], ["B", "36f", 0.0652, 0.2688, 0.1888], ["O", "18e", 0.1725, 0, 0.25], ["O", "36f", 0.0158, 0.2686, 0.9723], ["O", "36f", 0.1056, 0.5513, 0.7936]], "relaxed_in": "r²SCAN", "starting_structure": "a measured one from the Crystallography Open Database"}, "values": {"band_gap_by_ACBN0_in_eV": 8.6, "mean_U_of_the_most_electronegative_anion's_p_shell_by_ACBN0_in_eV": 8.1}, "notes_on_the_results": {"notes": ["Hubbard U: O1 2p 8.15, O2 2p 7.86 and O3 2p 8.26 eV. No other shell gets one. A state counts towards a U by its share on that shell, so the U is smaller, often by half, where the shell's band mixes with another.", "Band gap: those U's give 8.60 eV (Quantum ESPRESSO, which checks it, gives 8.58 eV). It is direct. In plain PBEsol, on the same structure, the gap is 5.77 eV."]}, "run_times": {"this_calculation": ["Octopus, PBEsol ACBN0 self-consistent DFT+U ground state with a second run without U (52 atoms, 2×2×2 k-mesh, 50×50×50 real-space grid): 2.2 h on 16 vCPUs (Intel Xeon)."]}}